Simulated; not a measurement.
{"fragment": "CH3CH2C(O)CHCCCH", "formula": "C7H7O", "face": "Ir(100)", "about": "Part of a network of reactions for the thermal atomic layer deposition of Ir on itself. The slab was cut from the crystal at rev-vdW-DF2's lattice (a = 3.859 Å), and is 7.7 Å thick, with its lowest 60% of atoms held. In rev-vdW-DF2 its surface energy is 22% above that of the lowest face that was tried, (111). In rev-vdW-DF2's tests of this slab with Cl, CO and an adatom, a finer k-mesh than the energies' moved an energy of adsorption by up to 0.009 eV (0.5%), a wider cell (where the site was the same) by 0.02 eV (0.9%), and more held layers by 0.06 eV (3.3%), where the percentages are of those energies' mean size. This face is as it was cut. A real clean Ir(100) takes on a denser, nearly hexagonal top layer, which many adsorbates undo, and which wasn't calculated.", "method": "Plane-wave PAW DFT. rev-vdW-DF2 made the structures and vibrations, from starts that learned potentials proposed, and r²SCAN+rVV10, optB88-vdW and RPBE are single points on those structures. optB88-vdW is close kin to rev-vdW-DF2, so their agreement shows little, and RPBE has no dispersion, so it binds large fragments too weakly. A star marks what is adsorbed. Each fragment is alone in its cell on a clean face, where a film that grows is crowded and rough. Energies are electronic, with no zero-point energy unless they say so. The slab is Ir80, with its lowest 48 atoms held, in a cell of 1.19 nm² by 27.5 Å, with a dipole correction. Its k-mesh is 2×2 shifted for structures and 3×3 shifted for energies, which are extrapolated from a Gaussian smearing of 0.2 eV. Each energy had a search for lower electronic states. rev-vdW-DF2's also tested for a magnet, and the other methods have spin only where it found one. Free molecules and solids were relaxed in rev-vdW-DF2 too, in cells and meshes of their own, and each method has one cutoff for them and the slab. Atoms count as bonded within 1.22 times the sum of their covalent radii plus 0.1 Å, and hollows of different stacking aren't told apart. Wavenumbers are with the slab held still, so by the reduced mass the stretch of a bond to one of its atoms is too low, by up to about half where that atom is much the lighter.", "search": "The learned potential PET-MAD relaxed 112 starts, which were made by docking it at random sites. It then tried 96 changes to the lowest. Another learned potential relaxed 144 more starts. DFT relaxed 5 of the proposed structures.", "known_errors": ["Against 9 binding energies of H, O and small molecules on Ru, Rh and Ir, derived from measurements, the mean absolute error was 0.33 eV (29% of the mean size) in rev-vdW-DF2, 0.49 (43%) in r²SCAN+rVV10, 0.33 (29%) in optB88-vdW and 0.29 (25%) in RPBE. In rev-vdW-DF2, all of them were too strong. RPBE's error is mostly that of NH₃ and two alkanes, which it binds too weakly or not at all. In rev-vdW-DF2, 7 differences between them of over 0.2 eV (0.61 on average) were 25% off, and 100% had the right sign. So rev-vdW-DF2 missed our pass mark (0.2 eV and 25%, with differences under 50% off and 85% right in sign). Trends between faces are barely tested. No measured case had a halogen, a precursor or a large ligand, or was on Mo or a compound.", "A random 75 early fragments were searched again, about three times as hard and from another seed. In rev-vdW-DF2 that found a state over 0.1 eV lower (3% of a mean formation energy) in 6 of them, by at most 0.8 eV. The larger ones among them had had about 50 to 65 starts on PET-MAD, where later ones have 112."], "first_starts_that_became_something_else_on_PET-MAD": {"CH3CH2C(O)CHCCC* + H*": 1, "CH3CH2C(O)CCCCH* + H*": 1, "cyclo[CCCH(C(CH2CH3)(O))CH]*": 1}, "formation_energy_eV": {"reaction": "7 CH4(g) + H2O(g) → CH3CH2C(O)CHCCCH* + 11.5 H2(g)", "rev-vdW-DF2": 5.99, "r²SCAN+rVV10": 6.54, "optB88-vdW": 6.1, "RPBE": 8.84, "range": "2.85 eV, 41% of their mean size (0.55 eV without RPBE)", "signs": "agree"}, "in_rev-vdW-DF2": {"bonded": "C to 2 Ir (×3); C to 1 Ir (×2); O to 1 Ir", "bonds_to_the_slab_Å": {"C1–Ir(s)": [2.11, 2.13], "C3–Ir(s)": [2.18, 2.23], "C4–Ir(s)": [2.03, 2.15], "C5–Ir(s)": [2.19], "C7–Ir(s)": [2.21], "O8–Ir(s)": [2.0]}, "own_bonds_Å": {"C1–C3": 1.36, "C3–C4": 1.42, "C4–C5": 1.44, "C5–C7": 1.51, "C7–O8": 1.37, "C7–C9": 1.53, "C9–C12": 1.52}, "bader_charge_e": -0.81, "bader_charges_e": {"C1": -0.16, "C3": -0.26, "C4": -0.17, "C5": -0.06, "C7": 0.49, "O8": -0.94, "C9": 0.05, "C12": 0.02}, "work_function_eV": {"clean": 5.81, "with_it": 4.96}, "d_band_centre_of_the_bonded_atoms_when_clean_eV": -2.02, "largest_move_of_a_slab_atom_Å": 0.17, "wavenumbers_cm-1": "87 107 139 158 215 266 271 281 316 336 341 387 420 469 512 568 581 603 736 768 781 838 876 912 961 1001 1037 1079 1123 1185 1244 1303 1315 1343 1400 1411 1423 1568 2772 2887 2962 2974 3020 3027 3126", "poses_and_their_eV_above_it_on_the_structures_mesh": [["C to 2 Ir (×3); C to 1 Ir (×2); O to 1 Ir", 0.0], ["C to 2 Ir (×3); C to 1 Ir (×2); O to 1 Ir", 0.05], ["C to 2 Ir (×2); C to 1 Ir; O to 1 Ir", 0.06]], "structure_Å": "C1 0.00 0.00 1.74; H2 -0.02 -0.64 2.62; C3 -0.04 1.33 1.46; C4 -0.12 2.74 1.49; C5 0.80 3.70 2.04; H6 1.54 3.37 2.78; C7 0.52 5.19 2.03; O8 -0.80 5.53 1.98; C9 1.26 5.92 3.16; H10 2.33 5.70 3.08; H11 0.91 5.45 4.10; C12 1.01 7.42 3.24; H13 -0.07 7.64 3.27; H14 1.49 7.85 4.13; H15 1.44 7.94 2.35; Ir(s) -1.40 0.23 0.15; Ir(s) 1.37 0.22 0.15; Ir(s) -1.50 3.02 0.04; Ir(s) 1.46 3.05 0.05; Ir(s) 1.34 5.72 0.05; Ir(s) -1.41 5.74 0.08"}, "run_times": ["a search for a fragment's poses with the learned potential PET-MAD (95 atoms): 1,363 s on 16 vCPUs (Intel Xeon).", "relaxations with a learned potential, and not DFT (95 atoms): 22 s on one shared H100.", "rev-vdW-DF2 relaxation of a slab, 6 runs (80 to 95 atoms): 58 to 1,206 s each on 16 vCPUs (Intel Xeon).", "rev-vdW-DF2 single point on a slab, with a search for lower electronic states, 4 runs (80 to 95 atoms): 70 to 1,339 s each on 16 vCPUs (AMD EPYC, Intel Xeon).", "r²SCAN+rVV10 single point on a slab, with a search for lower electronic states, 2 runs (80 to 95 atoms): 261 to 857 s each on 16 vCPUs (AMD EPYC, Intel Xeon).", "optB88-vdW single point on a slab, with a search for lower electronic states, 2 runs (80 to 95 atoms): 65 to 218 s each on 16 vCPUs (AMD EPYC, Intel Xeon).", "RPBE single point on a slab, with a search for lower electronic states, 2 runs (80 to 95 atoms): 49 to 117 s each on 16 vCPUs (AMD EPYC, Intel Xeon).", "rev-vdW-DF2 force constants of an adsorbate by finite differences in the DFT code, 3 runs (95 atoms): 1,355 to 2,456 s each on 16 vCPUs (Intel Xeon)."]}